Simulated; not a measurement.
{"formula": "La2USe5", "space_group": "Pnma", "property": "effective masses", "method": {"name": "r²SCAN+rVV10 without spin–orbit coupling or phonons, as the bare bands' conductivity masses, averaged over each edge's carriers at 300 K", "program": "The DFT code and BoltzTraP2 26.3.1", "known_error": "We have no test on magnets or on f bands, whose masses depend strongly on the functional."}, "notes": ["A carrier's mass is the harmonic mean over directions.", "The distance to the next band is the least at one k-point, among the states within 0.1 eV of the edge.", "The moments are held in their order, which a real crystal may have lost at 300 K. Another order, even of nearly the same energy, can halve or double a heavy mass.", "Values are capped at 50 mₑ. A heavier mass is only rough, and the interpolation's noise can make it far too light.", "In reality an actinide's 5f bands are much changed by spin–orbit coupling and by correlation, which are left out, so the figures for any edge that is made of them are only a rough guide.", "The remaining notes are on the crystal's structure and ground state.", "A partly filled 5f shell has several states in r²SCAN, and a calculation can end in one that is up to 0.1 eV per atom above the lowest, with another gap and another ranking of the magnetic orders.", "The ground state's moments on uranium are the spins alone, without the orbital moments that spin–orbit coupling brings. The real moments on uranium, and their order, may be quite different, or they may vanish.", "r²SCAN puts the filled 5f levels of uranium too high and the empty ones too low, so the real gap may be much wider than r²SCAN's.", "The ground state's band edges weren't searched for again with spin–orbit coupling, so its gap with that may be too wide. The ground state's two gaps alone don't show whether spin–orbit coupling has inverted the bands.", "With spin–orbit coupling a gap in r²SCAN+rVV10 is usually too narrow, unless the bands are inverted, so it needn't be nearer the real one than the gap without.", "r²SCAN+rVV10 can choose the wrong magnetic order, or give one to a crystal that really has none."], "caution": "Some of these results are doubtful; see the notes after them.", "structure": {"cell": {"a": 12.398, "b": 8.6, "c": 7.901}, "sites": [["La", "8d", 0.176, 0.0009, 0.031], ["U", "4c", 0.0102, 0.25, 0.5733], ["Se", "4c", 0.0011, 0.25, 0.9568], ["Se", "4c", 0.1875, 0.25, 0.3362], ["Se", "4c", 0.2852, 0.25, 0.8095], ["Se", "8d", 0.0909, 0.5424, 0.6672]], "relaxed_in": "r²SCAN+rVV10", "starting_structure": "a calculated one from the Materials Project"}, "values": {"electron_mass_mₑ": 2.0, "electron_masses_by_direction_mₑ": {"along b": 1.1, "along a": 2.9, "along c": 3.8}, "electron_density_of_states_mass_mₑ": 1.7, "effective_density_of_conduction_states_at_300_K_per_cm3": 5.4e+19, "conduction_bottom_at": "Γ", "distance_to_the_next_conduction_band_of_its_spin_eV": 0.23, "hole_mass_mₑ": 2.1, "hole_masses_by_direction_mₑ": {"along b": 0.85, "along c": 4.1, "along a": "over 50"}, "hole_density_of_states_mass_mₑ": 3.0, "effective_density_of_valence_states_at_300_K_per_cm3": 1.3e+20, "valence_top_at": "Γ", "distance_to_the_next_valence_band_of_its_spin_eV": 0.17}, "ground_state": {"method": "r²SCAN+rVV10", "program": "dft", "energy_above_hull_meV_per_atom": 0, "magnetic_order": "antiferromagnetic", "kind_of_order_is_decided_in_this_method": false}, "notes_on_the_results": {"notes": ["Spin–orbit coupling, which is left out, takes much of r²SCAN+rVV10's gap, so the real masses may be far from these, and even several times lighter.", "Holes, whose edge lies at Γ: 0.85 mₑ along b, 4.07 along c and 580 along a, with a harmonic mean of 2.10. Their density-of-states mass, with all bands and valleys, is 2.99 mₑ. At the edge's own wavevector, the next band of its spin lies 0.26 eV lower. Among the states within 0.1 eV of the edge, that vertical distance falls to about 0.17 eV.", "The gap of these bands, 0.38 eV, is well under HSE06's, 1.52, so their edges may be other states than the real ones, or have other shapes.", "The remaining notes are on the crystal's structure and ground state.", "The magnetic order is undecided, since the lowest states are too close to rank with confidence.", "The gap depends on the order: in r²SCAN+rVV10 and on the same k-points, another state, with a net moment of 2.0 μB per formula unit, has a gap that is 0.11 eV narrower."]}, "run_times": {"this_property": ["r²SCAN+rVV10 single point with band energies, 5 runs (32 atoms, 75 k-points, spin-polarised): from 2.1 min (bands at 26 k-points) to 6.8 min (bands at 320 k-points) on 16 vCPUs (AMD EPYC), summing to 25 min.", "BoltzTraP2, band interpolation and Boltzmann transport (32 atoms, 18 bands, 371 irreducible k-points): 5 s on 4 vCPUs (AMD EPYC).", "Together these used 6.7 vCPU-hours."]}}